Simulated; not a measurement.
{"formula": "LiBiTi2O6", "space_group": "R3", "property": "relaxed structure and formation energy", "method": {"name": "r²SCAN", "program": "dft", "known_error": "On oxides and halides in our tests, it missed measured formation enthalpies by 0.07 eV per atom and volumes by 1% on average. Its competing phases and elements may have used any of our builds. Put on one zero, their energies agreed within 0.13 meV per atom in nine of ten, but about one magnetic run in fifty ended in another state."}, "notes": ["A learned potential took the relaxation's first steps, and DFT finished it. No distortion of lower symmetry was looked for, except any that an order of spins or orbitals brings, so the crystal may be unstable against one.", "The values with spin–orbit coupling rest on a further run, with no atom moved. All the others leave it out. In our tests on four compounds of Pb, formation energies lay 0.12 eV per atom below measured enthalpies on average without the coupling, and 0.03 below with it.", "The hull is built from a list of measured and predicted phases of these elements, in the same method. Most of those were relaxed by a learned potential and then loosely by DFT, which in a few left the potential's cell as it was.", "In our tests the cohesive energies of 22 transition metals missed by 0.4 eV per atom on average, and a compound carries its elements' errors in proportion.", "Without spin–orbit coupling, which lowers free atoms of Tl, Pb, Bi and Po, the cohesive energy is too high.", "A label such as Ti1 counts that element's sites, in the structure's order.", "Our list of phases has no other structure of this formula, so none was compared.", "The relaxed crystal is itself among the listed phases, one from the Materials Project.", "With spin–orbit coupling a gap in r²SCAN is usually too narrow, so it needn't be nearer the real one than the gap without."], "values": {"formation_energy_eV_per_atom": -2.641, "energy_above_hull_meV_per_atom": 59, "cohesive_energy_eV_per_atom": 5.67, "band_gap_eV": 3.07, "gap_is_direct": false, "least_direct_gap_eV": 3.25, "density_g_per_cm3": 5.91, "volume_Å3_per_atom": 11.45, "magnetic_order": "none", "formation_energy_with_spin_orbit_eV_per_atom": -2.591, "band_gap_with_spin_orbit_eV": 2.92, "least_direct_gap_with_spin_orbit_eV": 2.97, "dimensions_of_bonding": 3, "is_polar": true, "nearest_neighbours_Å": {"Ti–O": 1.85, "Li–O": 2.13, "Bi–O": 2.32}, "neighbours": {"Li": "6 O (3 at 2.13 and 3 at 2.40 Å)", "Bi": "6 O (3 at 2.32 and 3 at 2.41 Å)", "Ti1": "6 O (3 at 1.87 and 3 at 2.10 Å) [TiO₆ octahedron, uneven bonds, angles 80 to 101°]", "Ti2": "6 O (3 at 1.85 and 3 at 2.13 Å) [TiO₆ octahedron, uneven bonds, angles 79 to 99°]", "O1": "2 Ti at 1.87 and 2.13 Å, 1 Bi at 2.32 Å and 1 Li at 2.40 Å", "O2": "2 Ti at 1.85 and 2.10 Å, 1 Li at 2.13 Å and 1 Bi at 2.41 Å"}, "shortest_distances_of_other_pairs_Å": {"Li–Ti": 2.87, "Bi–Ti": 3.14, "Li–Bi": 3.7, "Ti–Ti": 3.85}, "lowest_mixture_of_other_formulas": [{"formula": "Bi2Ti4O11", "space_group": "C2/c", "share_of_atoms": 0.51, "formation_energy_eV_per_atom": -2.752, "structure_is_from": "the Materials Project"}, {"formula": "Li2TiO3", "space_group": "C2/c", "share_of_atoms": 0.3, "formation_energy_eV_per_atom": -2.871, "structure_is_from": "the Materials Project"}, {"formula": "Bi4Ti3O12", "space_group": "Aea2", "share_of_atoms": 0.19, "formation_energy_eV_per_atom": -2.29, "structure_is_from": "the Materials Project"}], "energy_above_that_mixture_meV_per_atom": 59}, "structure": {"cell": {"a": 5.383, "c": 13.684}, "sites": [["Li", "3a", 0, 0, 0], ["Bi", "3a", 0, 0, 0.4799], ["Ti", "3a", 0, 0, 0.2099], ["Ti", "3a", 0, 0, 0.7095], ["O", "9b", 0.0881, 0.3441, 0.2712], ["O", "9b", 0.1058, 0.7645, 0.7734]], "relaxed_in": "r²SCAN", "before_relaxation": {"source": "a calculated one from the Materials Project", "space_group": "R3", "cell": {"a": 5.418, "c": 13.841}, "sites": [["Li", "3a", 0, 0, 0], ["Bi", "3a", 0, 0, 0.4865], ["Ti", "3a", 0, 0, 0.2166], ["Ti", "3a", 0, 0, 0.7162], ["O", "9b", 0.0796, 0.3416, 0.2778], ["O", "9b", 0.1006, 0.7603, 0.7795]]}}, "notes_on_the_results": {"notes": ["Through its 6 O, Li shares a face with 1 Ti, edges with 3 Ti, and corners with 6 Bi and 3 Ti. Through its 6 O, Bi shares a face with 1 Ti, edges with 3 Ti, and corners with 6 Li and 3 Ti. Through its 6 O, Ti1 shares a face with 1 Li, edges with 3 Bi, and corners with 3 Li and 6 Ti (Ti–O–Ti 149 to 155°). Through its 6 O, Ti2 shares a face with 1 Bi, edges with 3 Li, and corners with 3 Bi and 6 Ti (Ti–O–Ti 149 to 155°).", "The formation energy is relative to bcc Li, rhombohedral Bi, ω-Ti (lower in r²SCAN than its usual form) and O₂ molecules.", "No moments survive from a start with parallel spins.", "The band gap is indirect, from a point near k = (0.22, −0.2, 1.49) to a point near k = (0.04, 0.12, 0.24). The least direct gap lies at the zone-boundary point k = (0, 0, 1.5). Here k is in the reciprocal axes of the conventional cell.", "Without spin–orbit coupling, a wide gap in r²SCAN of an oxide of Bi is typically within about 10% of the measured edge of absorption."]}, "run_times": {"relaxation_and_ground_state": ["The learned potential PET-MAD, first guess at the structure, which DFT may not use (10 atoms): 16 s on 4 vCPUs (AMD EPYC).", "r²SCAN single point, 3 runs (10 atoms): from 12 s (98 k-points, spin-polarised) to 15 s (7×7×7 k-mesh) on 4 vCPUs (Intel Xeon), summing to 40 s.", "r²SCAN relaxation (10 atoms, 98 k-points, 8 steps): 25 s on 4 vCPUs (Intel Xeon).", "r²SCAN single point with band energies, 3 runs (10 atoms, 98 k-points): from 16 s (bands at 64 k-points) to 24 s (bands at 92 k-points) on 4 vCPUs (Intel Xeon), summing to 58 s.", "r²SCAN+SOC single point with band energies (10 atoms, 4×4×4 k-mesh, bands at 11 k-points): 38 s on 4 vCPUs (Intel Xeon).", "r²SCAN+SOC single point with band energies (10 atoms, 4×4×4 k-mesh, with a search for the band edges over many further k-points): 15 s on 16 vCPUs (Intel Xeon).", "Together these used 16 vCPU-minutes."]}}